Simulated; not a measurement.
{"formula": "Mg4RhPt2", "space_group": "R-3m", "property": "orbital make-up of the electronic states", "method": {"name": "r²SCAN, with Löwdin's projections of the states", "program": "our DFT code", "known_error": "In our tests on 61 crystals, our DFT code and VASP agreed within 0.05 eV on a centre and 1 point on a share nine times in ten, but another choice of orbitals often changes a share by 10 to 60% of itself, and typically moves a centre by 0.1 eV, or by 0.3 for an early metal's d and 0.7 for a metal's p."}, "notes": ["Our DFT code projects the states on free atoms' orbitals, made orthogonal by Löwdin's method, and our own script averages over energy, so counts and shares are approximate.", "A shell's centre is the mean energy of the middle 80% of its filled states, over all its element's atoms, and its marks are the means around their 10% and 90% points. Its count includes its share of the bonds, so a formally empty shell has one too.", "Energies are from the Fermi level, and states are counted down to −12 eV. A shell may have gaps between its marks, so its centre is a mean and needn't be a level. Weight in a distant band can pull a mark far out, and the centre too.", "Densities of states are of both spins, and are converged to about 5%, except beside narrow peaks and in dips. Those at the Fermi level are averaged over about 0.1 eV, so beside a steep edge they take in its tail.", "These states are calculated without spin–orbit coupling, which would split Pt 5d."], "caution": "Some of these results are doubtful; see the notes after them.", "structure": {"cell": {"a": 4.443, "c": 21.088}, "sites": [["Mg", "6c", 0, 0, 0.1276], ["Mg", "6c", 0, 0, 0.3809], ["Rh", "3a", 0, 0, 0], ["Pt", "6c", 0, 0, 0.2542]], "relaxed_in": "r²SCAN", "starting_structure": "a calculated one from the Alexandria database"}, "values": {"filled_shells": {"Rh 4d": {"electrons_per_atom": 8.9, "centre_eV": -1.76, "lower_mark_eV": -3.9, "upper_mark_eV": -0.7}, "Pt 5d": {"electrons_per_atom": 9.5, "centre_eV": -3.16, "lower_mark_eV": -4.1, "upper_mark_eV": -1.7}}, "states_at_the_fermi_level_per_eV_per_atom": 0.28, "mean_states_per_eV_per_atom_in_ranges_from_the_fermi_level": {"−1.5 to 0 eV": 0.84, "−0.3 to 0 eV": 0.31, "0 to 0.3 eV": 0.34, "0 to 1.5 eV": 0.33}, "shares_at_the_fermi_level_percent": {"Rh 4d": 25, "Pt 5d": 9, "the rest": 66}, "states_at_the_fermi_level_per_eV_per_atom_of_its_element": {"Rh 4d": 0.49, "Pt 5d": 0.091}}, "ground_state": {"method": "r²SCAN", "program": "our DFT code", "energy_above_hull_meV_per_atom": 53, "magnetic_order": "none"}, "notes_on_the_results": {"notes": ["Within 1.5 eV of the Fermi level the density of states, per eV and atom and averaged over about 0.1 eV, is highest (1.46) at −1.35 eV. It stays above half of that from −1.58 to −0.68 eV, which reaches beyond those 1.5 eV. Within 1.5 eV of the Fermi level it is lowest (0.21) at the upper end of that range.", "The rest of the states lies in shells that aren't named, such as most elements' outer s, or in no orbital, as between the atoms. At the Fermi level it is so large that the named shells are a poor description. Most metals' empty p shells aren't projected on, so their neighbours' counts and shares take in part of that weight."]}, "run_times": {"this_property": ["Our DFT code, r²SCAN single point with density of states (7 atoms, 9×9×9 k-mesh, 17×17×17 k-mesh for the density of states): 15 s on 16 vCPUs (AMD EPYC)."]}}